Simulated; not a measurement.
{"formula": "Cd2SeS", "space_group": "P-4m2", "property": "electric field gradients and quadrupole couplings", "method": {"name": "r²SCAN+rVV10", "program": "dft", "known_error": "In our tests on 74 crystals, 83 quadrupole couplings of various elements lay typically 10% from the measured ones, and within 25% four times in five, though small ones can be far off."}, "notes": ["The gradients are for atoms at rest. Vzz is the tensor's principal value of largest size. A coupling is the size of eQVzz/h, for the isotope's tabulated quadrupole moment Q (Stone, IAEA, INDC(NDS)-0833, 2021).", "The remaining notes are on the crystal's structure and ground state.", "The gap in r²SCAN+rVV10 is typically 20 to 30% too narrow, by our tests."], "caution": "Some of these results are doubtful; see the notes after them.", "values": {"sites": {"Cd": {"Vzz_1e21_V_per_m2": -1.04, "asymmetry": 0.87}, "Se": {"Vzz_1e21_V_per_m2": 2.99, "asymmetry": 0.0}, "S": {"Vzz_1e21_V_per_m2": -1.38, "asymmetry": 0.0, "Vzz_axis": "along c", "isotope": "33S", "quadrupole_coupling_size_MHz": 2.32, "highest_NQR_line_MHz": 1.16}}}, "structure": {"cell": {"a": 4.226, "c": 5.973}, "sites": [["Cd", "2g", 0, 0.5, 0.2621], ["Se", "1a", 0, 0, 0], ["S", "1c", 0.5, 0.5, 0.5]], "relaxed_in": "r²SCAN+rVV10", "starting_structure": "a calculated one from the Open Quantum Materials Database"}, "ground_state": {"method": "r²SCAN+rVV10", "program": "dft", "energy_above_hull_meV_per_atom": 7, "magnetic_order": "none"}, "notes_on_the_results": {"notes": ["By Löwdin's projections, S's p orbital along the axis of Vzz holds 1.76 electrons, and the two across it 1.74 each on average. These counts move charge from anions to cations, so they compare only between sites with like neighbours, and to about 0.03 electron. In our tests an imbalance of under 0.2 electron followed the gradient poorly.", "Where the asymmetry is near 1, Vzz's sign and axis say little."]}, "run_times": {"this_property": ["r²SCAN+rVV10 single point with electric field gradients (4 atoms, 392 k-points): 14 s on 4 vCPUs (Intel Xeon).", "r²SCAN+rVV10 single point (4 atoms, 392 k-points): 10 s on 4 vCPUs (Intel Xeon).", "Together these used 96 vCPU-seconds."]}}